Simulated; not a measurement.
{"formula": "Tl2ZnFeF6", "space_group": "Immm", "property": "orbital make-up of the electronic states", "method": {"name": "r²SCAN+U (U = 2.5 eV on Fe), with Löwdin's projections of the states", "program": "our DFT code", "known_error": "In our tests on eleven compounds of Cr to Ni, VASP's U, which acts on other orbitals than our DFT code's, gave the d states 1 to 9 points more of the valence edge, in one made the lowest empty state another band's, and moved the d states' centre up by up to 0.4 eV and the anion's p down by up to 0.6 in the five where those were compared, while another choice of orbitals often changes a share by 10 to 60% of itself."}, "notes": ["Our DFT code projects the states on free atoms' orbitals, made orthogonal by Löwdin's method, and our own script averages over energy, so counts and shares are approximate.", "A shell's centre is the mean energy of the middle 80% of its filled states, over all its element's atoms, and its marks are the means around their 10% and 90% points. Its count includes its share of the bonds, so a formally empty shell has one too.", "What a shell has below the lowest energy that is counted, as in the 2s bands of N, O and F, is left out, so its count can be short.", "In our tests against measurement (in arXiv:1505.05245 and arXiv:2007.11150), r²SCAN put the d states of Zn and Cd 1.6 to 3.2 eV too high.", "Energies are from the valence-band top, and states are counted down to −12 eV, or −17 for Tl 6s and Zn 3d. A shell may have gaps between its marks, so its centre is a mean and needn't be a level. Weight in a distant band can pull a mark far out, and the centre too.", "The U lowers the filled states of the shell that it acts on and raises the empty ones, so these figures depend on its size.", "The shares of the highest filled and the lowest empty state are means over any states that are degenerate with them. Those within 0.3 eV can differ, since a flatter band nearby can outweigh that state.", "The rest of the states lies in shells that aren't named, such as most elements' outer s, or in no orbital, as between the atoms. Most metals' empty p shells aren't projected on, so their neighbours' counts and shares take in part of that weight.", "These states are calculated without spin–orbit coupling, which would split Tl 6p.", "The remaining notes are on the crystal's structure and ground state.", "In our tests on five chlorides and bromides, the gap in r²SCAN with a U was up to 1.5 eV too narrow. We have tested no fluoride, whose gap may be several eV too narrow.", "With spin–orbit coupling a gap in r²SCAN+U is usually too narrow, so it needn't be nearer the real one than the gap without.", "r²SCAN+U can choose the wrong magnetic order, or give one to a crystal that really has none."], "caution": "The crystal's structure or ground state is in some doubt; see the notes after the results.", "structure": {"cell": {"a": 5.802, "b": 5.902, "c": 8.362}, "sites": [["Tl", "4i", 0, 0, 0.2519], ["Zn", "2b", 0, 0.5, 0.5], ["Fe", "2d", 0.5, 0, 0.5], ["F", "4j", 0.5, 0, 0.2436], ["F", "8n", 0.2476, 0.2457, 0]], "relaxed_in": "r²SCAN+U (U = 2.5 eV on Fe)", "starting_structure": "a calculated one from the Alexandria database"}, "values": {"filled_shells": {"Tl 6s": {"electrons_per_atom": 1.9, "centre_eV": -3.5, "lower_mark_eV": -6.6, "upper_mark_eV": -1.8}, "Tl 6p": {"electrons_per_atom": 0.5, "centre_eV": -5.06, "lower_mark_eV": -6.5, "upper_mark_eV": -3.2}, "Zn 3d": {"electrons_per_atom": 10.0, "centre_eV": -5.44, "lower_mark_eV": -6.9, "upper_mark_eV": -3.6}, "Fe 3d": {"electrons_per_atom": 6.1, "centre_eV": -3.33, "lower_mark_eV": -6.4, "upper_mark_eV": -0.3}, "F 2p": {"electrons_per_atom": 5.7, "centre_eV": -4.78, "lower_mark_eV": -6.8, "upper_mark_eV": -3.0}}, "shares_within_0.3_eV_of_the_valence_band_top_percent": {"Fe 3d": 92, "F 2p": 7}, "shares_within_0.3_eV_of_the_conduction_band_bottom_percent": {"Tl 6p": 60, "Fe 3d": 13, "F 2p": 7, "Tl 6s": 1, "the rest": 20}, "shares_of_the_highest_filled_state_percent": {"Fe 3d": 91, "F 2p": 9}, "shares_of_the_lowest_empty_state_percent": {"Tl 6p": 63, "Fe 3d": 10, "F 2p": 6, "the rest": 21}}, "ground_state": {"method": "r²SCAN+U", "program": "our DFT code", "energy_above_hull_meV_per_atom": 0, "magnetic_order": "antiferromagnetic"}, "notes_on_the_results": {"notes": ["The remaining notes are on the crystal's structure and ground state.", "The electrons with a U may settle in several states, and this is the lowest that a search found in this cell."]}, "run_times": {"this_property": ["Our DFT code, r²SCAN+U single point with density of states (20 atoms, 75 k-points, 700-point k-mesh for the density of states, spin-polarised): 71 s on 16 vCPUs (Intel Xeon)."]}}